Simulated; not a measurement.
{"series": "adsorption of a growth species, as the face changes (reaction: AlCH₃(g) → AlCH₃*; crystal: GaN; cover: H)", "what_changes": "the face", "about": "These values are gathered from the members' own records, and the series may have further members that aren't given here. A pair of members is compared in the methods that have both. The methods disagree on it if two put it in opposite orders, each by more than any stated margin, and it's otherwise too close to tell if one is within that margin. Signs are counted likewise. A percentage is null where the mean size is within the margin. Agreement between methods doesn't show that they're right.", "quantities": [{"quantity": "the adsorption energy, in eV", "methods_and_checks": ["Plane-wave PAW DFT on slabs in the DFT code, with no zero-point terms. A learned potential proposed the structures, r²SCAN+rVV10 converged them, and any other method is a single point on those. This sort of step hasn't been checked against measurements. Where 17 of our saddles' energies from the gas were set against experiments, mostly for small molecules on silicon and metals, r²SCAN+rVV10 was off by 0.38 eV on average (70% of their mean size), and too low in 16. On the same structures the error was 0.30 eV (55%) in rev-vdW-DF2, 0.28 eV (51%) in RPBE. RPBE has no dispersion term, so can put a state that dispersion binds, as it does a large adsorbed molecule, far too high. The methods' agreement is therefore also counted without it."], "members": [{"member": "(000-1), with one top atom in four uncovered", "r²SCAN+rVV10": -1.79, "HSE06-D3(BJ)": -1.85, "rev-vdW-DF2": -1.55, "RPBE": -0.91, "ωB97M-V": -1.61}, {"member": "(0001), with one top atom in four uncovered", "r²SCAN+rVV10": -3.02, "HSE06-D3(BJ)": -3.03, "rev-vdW-DF2": -2.63, "RPBE": -2.19, "ωB97M-V": -2.66}, {"member": "(0001)-2×2 with N adatoms", "note": "Its own record lists a doubt. It opens a bond of the surface's as it binds.", "r²SCAN+rVV10": -3.39, "HSE06-D3(BJ)": -3.44, "rev-vdW-DF2": -2.91, "RPBE": -2.52, "ωB97M-V": -3.18}], "agreement": {"margin": 0.03, "all methods but RPBE": {"on_each_member's_sign": {"agree": 3, "disagree": 0}, "on_each_pair's_order": {"agree": 3, "disagree": 0}}, "all methods": {"on_each_member's_sign": {"agree": 3, "disagree": 0}, "on_each_pair's_order": {"agree": 3, "disagree": 0}}, "HSE06-D3(BJ) against r²SCAN+rVV10": {"on_each_member's_sign": {"agree": 3, "disagree": 0}, "on_each_pair's_order": {"agree": 3, "disagree": 0}, "mean_difference": -0.04, "mean_absolute_difference_as_percent_of_the_mean_size": 1.5, "mean_absolute_difference_in_changes_between_members_as_percent_of_their_mean_size": 3.1}, "rev-vdW-DF2 against r²SCAN+rVV10": {"on_each_member's_sign": {"agree": 3, "disagree": 0}, "on_each_pair's_order": {"agree": 3, "disagree": 0}, "mean_difference": 0.37, "mean_absolute_difference_as_percent_of_the_mean_size": 13.5, "mean_absolute_difference_in_changes_between_members_as_percent_of_their_mean_size": 15.0}, "ωB97M-V against r²SCAN+rVV10": {"on_each_member's_sign": {"agree": 3, "disagree": 0}, "on_each_pair's_order": {"agree": 3, "disagree": 0}, "mean_difference": 0.25, "mean_absolute_difference_as_percent_of_the_mean_size": 9.1, "mean_absolute_difference_in_changes_between_members_as_percent_of_their_mean_size": 11.2}, "RPBE against r²SCAN+rVV10": {"on_each_member's_sign": {"agree": 3, "disagree": 0}, "on_each_pair's_order": {"agree": 3, "disagree": 0}, "mean_difference": 0.86, "mean_absolute_difference_as_percent_of_the_mean_size": 31.5, "mean_absolute_difference_in_changes_between_members_as_percent_of_their_mean_size": 3.1}}}]}